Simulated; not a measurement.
{"material": "amorphous Be₀.₆Ga₀.₄O₁.₂ on 4H-SiC", "family": "amorphous insulators on GaN and silicon carbide", "design": {"channel": "4H-SiC", "host": "Be", "guest": "Ga", "share": 0.4, "nitrogen": 0}, "what": "one cell of amorphous Be₀.₆Ga₀.₄O₁.₂", "formula": "Be36Ga24O72", "method": "Quenched from the melt with the learned potential PET-MAD, which also gave the vibrations, and relaxed with its cell in r²SCAN (our DFT code). The gap with vibrations is from one snapshot, so its difference from the gap at rest is noisy. A gap is at Γ. It passes over one filled level for every 20 anions, and up to as many empty ones that are spread over fewer than ten atoms. The optical permittivity is from r²SCAN in VASP.", "check_against_measurements": {"summary": "Barriers for holes were compared with 18 photoemission values from three groups, mostly of simple oxides on GaN. A change of insulator within one group's values was 0.63 eV off, against 1.03 eV for predicting no change, but among the metal oxides alone it was hardly better than predicting no change. Barriers for electrons failed the same check (1.6 eV off, no better than no change), and oxynitrides, the interface's own dipole and the other properties are unchecked.", "properties": {"barrier for holes": {"bar": "missed, with an error in a change of 0.63 eV, where 0.5 was allowed and predicting no change gives 1.03", "least_change_taken_as_resolved": "0.65 eV"}}, "failed": {"barrier for electrons": "an error in a change of 1.63 eV, against a bar of 0.50 and 1.60 for predicting no change"}}, "known_limit": "Against 12 measured cases on GaN and SiC, ten of this method's conduction edges were within about 0.8 eV, as often high as low. MgO's was about 3 eV too low, and that of an oxide of Al and Ti 1.5 eV too high. So a change in the barrier for electrons between insulators was no better than predicting none.", "caveats": ["By our own rule, a cell is partly crystallised if its cations' strongest Bragg peak is over half a perfect crystal's. Glassy ones have 0.15 to 0.4 of it, and some lie between.", "The hybrid's gaps of these glasses can miss those of real films by about 2 eV either way. Silica's is 9.9 eV against a measured 8.9 (Afanas'ev and Stesmans, 2000), and MgO's barriers on GaN are 2.3 eV for holes and 0.1 for electrons, against a measured 1.2 and 2.8 (Supardan and colleagues, 2019)."], "quench_ps": 15.0, "partly_crystallised": false, "density_g_cm3": 3.622, "optical_permittivity_zz": 2.868, "gap_ev": {"r2scan": 3.647, "hse06": 4.829, "dielectric_dependent_pbe0": 6.583, "dielectric_dependent_pbe0_with_vibrations": 6.303}, "cations": {"Be": {"anions_around": 3.528, "median_bond_angstrom": 1.598}, "Ga": {"anions_around": 4.458, "median_bond_angstrom": 1.879}}, "largest_force_left_ev_angstrom": 0.016, "structure_from_learned_potential": {"lattice_angstrom": [[11.3, 0.0, 0.0], [0.0, 11.3, 0.0], [0.0, 0.0, 11.3]], "sites_fractional": [["Be", 0.8348, 0.0717, 0.1318], ["Be", 0.4544, 0.8428, 0.2119], ["O", 0.0776, 0.7251, 0.7259], ["O", 0.1139, 0.4559, 0.0932], ["O", 0.7915, 0.8118, 0.8409], ["O", 0.3845, 0.3344, 0.1718], ["Ga", 0.0899, 0.0651, 0.25], ["Ga", 0.3049, 0.8564, 0.5145], ["Be", 0.9197, 0.4561, 0.623], ["O", 0.1027, 0.1028, 0.4053], ["O", 0.7899, 0.2072, 0.3846], ["Be", 0.9898, 0.0635, 0.4632], ["O", 0.7311, 0.0443, 0.234], ["Ga", 0.4821, 0.4578, 0.5853], ["O", 0.1736, 0.7425, 0.4784], ["O", 0.4404, 0.3628, 0.9511], ["Be", 0.9948, 0.8991, 0.076], ["O", 0.1927, 0.2261, 0.5677], ["Be", 0.2898, 0.2828, 0.2654], ["O", 0.5429, 0.149, 0.7534], ["O", 0.0774, 0.2264, 0.0336], ["O", 0.3084, 0.1866, 0.9764], ["O", 0.645, 0.9783, 0.8664], ["Be", 0.1921, 0.1446, 0.0589], ["O", 0.806, 0.1919, 0.825], ["O", 0.2258, 0.1513, 0.2017], ["O", 0.7124, 0.5911, 0.1888], ["Ga", 0.696, 0.8793, 0.2404], ["Be", 0.2024, 0.5088, 0.0003], ["O", 0.4689, 0.723, 0.147], ["Ga", 0.8633, 0.3536, 0.8195], ["Ga", 0.9541, 0.7776, 0.8422], ["Be", 0.6822, 0.3869, 0.6442], ["O", 0.958, 0.5786, 0.5686], ["O", 0.2191, 0.7626, 0.0932], ["Be", 0.541, 0.7627, 0.4085], ["Ga", 0.662, 0.8617, 0.7378], ["Be", 0.3199, 0.3066, 0.8991], ["Be", 0.7465, 0.6513, 0.3116], ["Ga", 0.8239, 0.3667, 0.3464], ["O", 0.8057, 0.7881, 0.3219], ["O", 0.964, 0.4076, 0.9381], ["Be", 0.5126, 0.717, 0.6377], ["Be", 0.9916, 0.5426, 0.9161], ["O", 0.4923, 0.1199, 0.202], ["Ga", 0.0315, 0.263, 0.5799], ["Be", 0.6853, 0.5542, 0.4594], ["Be", 0.3065, 0.0497, 0.9492], ["O", 0.9419, 0.3738, 0.2324], ["Be", 0.4843, 0.2699, 0.7158], ["O", 0.5497, 0.8644, 0.3106], ["Ga", 0.9154, 0.9666, 0.6513], ["O", 0.6788, 0.3488, 0.2478], ["O", 0.9891, 0.3594, 0.7031], ["Be", 0.1441, 0.8524, 0.7484], ["O", 0.3265, 0.5391, 0.049], ["O", 0.5504, 0.4885, 0.0885], ["O", 0.0235, 0.8033, 0.9854], ["O", 0.3408, 0.2032, 0.3805], ["O", 0.1205, 0.6047, 0.9248], ["O", 0.2261, 0.5452, 0.7211], ["Be", 0.2853, 0.4871, 0.3801], ["O", 0.4429, 0.5995, 0.6615], ["Be", 0.091, 0.3581, 0.9865], ["Ga", 0.6065, 0.6553, 0.0765], ["Ga", 0.0869, 0.455, 0.2481], ["Be", 0.6508, 0.4662, 0.1792], ["Be", 0.5302, 0.0646, 0.8706], ["O", 0.5756, 0.1788, 0.4248], ["O", 0.4998, 0.8245, 0.7293], ["Ga", 0.6289, 0.1861, 0.2686], ["Be", 0.1629, 0.6562, 0.371], ["O", 0.75, 0.9837, 0.6542], ["O", 0.9403, 0.125, 0.2189], ["O", 0.3315, 0.4875, 0.5092], ["O", 0.7895, 0.4629, 0.7041], ["O", 0.0501, 0.5768, 0.3534], ["Ga", 0.4444, 0.2188, 0.0727], ["Be", 0.6934, 0.2118, 0.4827], ["O", 0.2531, 0.8939, 0.6665], ["O", 0.5603, 0.3906, 0.7327], ["O", 0.6272, 0.6088, 0.9058], ["Ga", 0.7045, 0.2225, 0.9536], ["Be", 0.8407, 0.0928, 0.3213], ["Be", 0.3017, 0.2778, 0.6256], ["Ga", 0.9443, 0.2621, 0.116], ["O", 0.2322, 0.7825, 0.8546], ["O", 0.0149, 0.9235, 0.7695], ["O", 0.8087, 0.5324, 0.3906], ["Ga", 0.3604, 0.0568, 0.288], ["Ga", 0.7455, 0.9024, 0.9705], ["O", 0.6724, 0.8175, 0.0872], ["O", 0.3059, 0.0023, 0.4418], ["Be", 0.4522, 0.2188, 0.4585], ["O", 0.5646, 0.152, 0.9831], ["Be", 0.2374, 0.4258, 0.7821], ["O", 0.9642, 0.111, 0.5874], ["O", 0.894, 0.9947, 0.3979], ["Ga", 0.037, 0.716, 0.5705], ["Ga", 0.3206, 0.6569, 0.1552], ["O", 0.6706, 0.707, 0.6659], ["O", 0.9416, 0.3773, 0.4835], ["O", 0.8701, 0.9631, 0.0565], ["Ga", 0.7011, 0.1313, 0.7127], ["O", 0.7171, 0.2536, 0.6065], ["Be", 0.4165, 0.4385, 0.0782], ["O", 0.6312, 0.451, 0.5252], ["Ga", 0.3609, 0.8682, 0.7935], ["Be", 0.8744, 0.8625, 0.4155], ["O", 0.8013, 0.196, 0.077], ["O", 0.2758, 0.6095, 0.3079], ["Be", 0.9476, 0.5286, 0.4413], ["Ga", 0.572, 0.4507, 0.9022], ["O", 0.3248, 0.3157, 0.7543], ["O", 0.8985, 0.6177, 0.8501], ["O", 0.9307, 0.8365, 0.5415], ["O", 0.449, 0.7761, 0.509], ["O", 0.0816, 0.921, 0.1835], ["O", 0.2073, 0.0045, 0.0229], ["O", 0.434, 0.2813, 0.578], ["O", 0.2054, 0.393, 0.9096], ["Be", 0.3158, 0.5677, 0.6223], ["Be", 0.2294, 0.1337, 0.4606], ["O", 0.6297, 0.6604, 0.4014], ["Be", 0.174, 0.6487, 0.7997], ["Be", 0.2177, 0.8999, 0.1228], ["O", 0.4052, 0.9962, 0.88], ["O", 0.2128, 0.3849, 0.3236], ["Be", 0.1501, 0.7419, 0.9781], ["O", 0.3405, 0.917, 0.2064], ["Ga", 0.7459, 0.6184, 0.7849], ["O", 0.7181, 0.3802, 0.9253]]}, "structure_after_r2scan": {"lattice_angstrom": [[11.113, -0.023, -0.052], [-0.023, 11.137, 0.005], [-0.052, 0.005, 11.668]], "sites_fractional": [["Be", 0.8322, 0.0708, 0.1345], ["Be", 0.4526, 0.8405, 0.218], ["O", 0.0778, 0.7235, 0.7207], ["O", 0.1113, 0.4609, 0.0891], ["O", 0.7882, 0.81, 0.8467], ["O", 0.388, 0.3327, 0.1688], ["Ga", 0.0888, 0.0605, 0.2524], ["Ga", 0.308, 0.8588, 0.5163], ["Be", 0.9184, 0.4781, 0.6518], ["O", 0.1048, 0.1003, 0.4025], ["O", 0.7895, 0.2043, 0.3874], ["Be", 0.9912, 0.0635, 0.4612], ["O", 0.7308, 0.0428, 0.2351], ["Ga", 0.4786, 0.4603, 0.5839], ["O", 0.1743, 0.7442, 0.4791], ["O", 0.4426, 0.3628, 0.9512], ["Be", 0.9946, 0.8975, 0.0741], ["O", 0.1917, 0.2254, 0.5659], ["Be", 0.2915, 0.2848, 0.2627], ["O", 0.5415, 0.1529, 0.7599], ["O", 0.0776, 0.2264, 0.0351], ["O", 0.3086, 0.1852, 0.9822], ["O", 0.6421, 0.9771, 0.8691], ["Be", 0.1923, 0.1436, 0.0644], ["O", 0.8068, 0.1872, 0.8257], ["O", 0.2246, 0.151, 0.2032], ["O", 0.7147, 0.591, 0.1945], ["Ga", 0.6974, 0.8753, 0.2393], ["Be", 0.2041, 0.5105, 0.999], ["O", 0.4686, 0.7229, 0.1509], ["Ga", 0.8626, 0.3496, 0.8184], ["Ga", 0.9546, 0.7823, 0.8395], ["Be", 0.6809, 0.3898, 0.6458], ["O", 0.9631, 0.5715, 0.5665], ["O", 0.2195, 0.7615, 0.0871], ["Be", 0.5444, 0.7629, 0.4103], ["Ga", 0.6613, 0.8648, 0.742], ["Be", 0.3217, 0.3033, 0.9029], ["Be", 0.7488, 0.6476, 0.3149], ["Ga", 0.8305, 0.3627, 0.3417], ["O", 0.8077, 0.7853, 0.3223], ["O", 0.967, 0.4076, 0.9289], ["Be", 0.5129, 0.7209, 0.6355], ["Be", 0.9937, 0.5437, 0.9108], ["O", 0.4921, 0.1155, 0.2058], ["Ga", 0.0286, 0.2699, 0.5706], ["Be", 0.6874, 0.5492, 0.4584], ["Be", 0.3033, 0.0472, 0.9529], ["O", 0.9378, 0.3801, 0.2218], ["Be", 0.4796, 0.2731, 0.7197], ["O", 0.5509, 0.863, 0.312], ["Ga", 0.9147, 0.9686, 0.646], ["O", 0.6796, 0.3457, 0.249], ["O", 0.9824, 0.3612, 0.6954], ["Be", 0.1429, 0.8525, 0.7419], ["O", 0.3289, 0.5389, 0.0503], ["O", 0.5555, 0.4869, 0.0902], ["O", 0.0241, 0.8074, 0.979], ["O", 0.3405, 0.2084, 0.3792], ["O", 0.1238, 0.6058, 0.9198], ["O", 0.2252, 0.5405, 0.7216], ["Be", 0.2833, 0.4913, 0.3785], ["O", 0.4383, 0.6029, 0.6573], ["Be", 0.0905, 0.358, 0.9859], ["Ga", 0.6062, 0.6531, 0.0822], ["Ga", 0.0856, 0.4611, 0.2415], ["Be", 0.6535, 0.4641, 0.182], ["Be", 0.5273, 0.0657, 0.8727], ["O", 0.574, 0.1825, 0.4281], ["O", 0.4979, 0.8299, 0.7247], ["Ga", 0.6266, 0.1855, 0.2759], ["Be", 0.1629, 0.6615, 0.3711], ["O", 0.7476, 0.985, 0.6582], ["O", 0.939, 0.1262, 0.2207], ["O", 0.3253, 0.4911, 0.5066], ["O", 0.7866, 0.4683, 0.71], ["O", 0.0515, 0.5776, 0.3538], ["Ga", 0.4467, 0.2131, 0.0772], ["Be", 0.6952, 0.2133, 0.4854], ["O", 0.2517, 0.8953, 0.6628], ["O", 0.5583, 0.3946, 0.7317], ["O", 0.6251, 0.6097, 0.9084], ["Ga", 0.7056, 0.2175, 0.9528], ["Be", 0.8402, 0.0911, 0.3207], ["Be", 0.2993, 0.2717, 0.6307], ["Ga", 0.9451, 0.2609, 0.1169], ["O", 0.2314, 0.7852, 0.8497], ["O", 0.0142, 0.9252, 0.7633], ["O", 0.8111, 0.5265, 0.393], ["Ga", 0.3597, 0.0561, 0.2927], ["Ga", 0.7425, 0.9013, 0.9729], ["O", 0.6731, 0.8161, 0.0892], ["O", 0.3121, 0.0059, 0.445], ["Be", 0.4491, 0.2216, 0.4622], ["O", 0.5634, 0.1472, 0.9858], ["Be", 0.2373, 0.4218, 0.7852], ["O", 0.9644, 0.1115, 0.5805], ["O", 0.896, 0.9927, 0.3951], ["Ga", 0.0373, 0.7157, 0.5691], ["Ga", 0.3179, 0.6553, 0.1565], ["O", 0.6701, 0.7093, 0.6702], ["O", 0.9625, 0.3679, 0.4564], ["O", 0.8685, 0.9625, 0.0589], ["Ga", 0.6988, 0.1345, 0.7135], ["O", 0.7183, 0.2546, 0.6076], ["Be", 0.4209, 0.4372, 0.0768], ["O", 0.6302, 0.4509, 0.5289], ["Ga", 0.3593, 0.8722, 0.789], ["Be", 0.8745, 0.8599, 0.4154], ["O", 0.801, 0.1939, 0.075], ["O", 0.2772, 0.617, 0.3081], ["Be", 0.9556, 0.5155, 0.4434], ["Ga", 0.5718, 0.4497, 0.8967], ["O", 0.3242, 0.3081, 0.7578], ["O", 0.9026, 0.6183, 0.8412], ["O", 0.9276, 0.8361, 0.5405], ["O", 0.4553, 0.78, 0.5102], ["O", 0.0786, 0.9164, 0.183], ["O", 0.2069, 0.0023, 0.0293], ["O", 0.4311, 0.2809, 0.5816], ["O", 0.2072, 0.3917, 0.9104], ["Be", 0.309, 0.5674, 0.6203], ["Be", 0.23, 0.1375, 0.4587], ["O", 0.6314, 0.6573, 0.403], ["Be", 0.1747, 0.6482, 0.7968], ["Be", 0.2163, 0.8972, 0.126], ["O", 0.3998, 0.9987, 0.8784], ["O", 0.2152, 0.3901, 0.3139], ["Be", 0.1533, 0.7453, 0.9722], ["O", 0.3352, 0.9134, 0.2147], ["Ga", 0.741, 0.6237, 0.7909], ["O", 0.7185, 0.3765, 0.9199]]}, "run_times": ["r²SCAN and HSE06 on the channel's crystal in our DFT code (8 atoms): 8 s on 16 vCPUs (Intel Xeon).", "melt, quench and vibrations of the glass with PET-MAD, 6 runs (132 atoms): 1,342 to 3,944 s each on 4 vCPUs (AMD EPYC, Intel Xeon).", "r²SCAN relaxation of the glass in our DFT code, 6 runs (132 atoms): 163 to 310 s each on 16 vCPUs (AMD EPYC, Intel Xeon).", "levels of the glass in our DFT code, once with HSE06 and twice with dielectric-dependent PBE0, 6 runs (132 atoms): 235 to 368 s each on 16 vCPUs (AMD EPYC).", "melt and quench of the insulator on the channel with PET-MAD, 10 runs (312 atoms): 1,111 to 2,030 s each on 16 vCPUs (AMD EPYC, Intel Xeon).", "r²SCAN relaxation of the stack in our DFT code, 10 runs (408 atoms): 154 to 511 s each on 16 vCPUs (AMD EPYC, Intel Xeon)."]}